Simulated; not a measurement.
{"material": "amorphous SiO₂/largely crystalline HfO₂ with an oxide layer of 75% Al and 25% B", "family": "dipole layers between amorphous silica and largely crystalline hafnia", "design": {"dopant": "Al", "codopant": "B", "share": 25}, "added_cations_1e14_per_cm2": {"Al": 5.44, "B": 1.81}, "method": "Learned potentials made this structure. NEP89 quenched the two films, and PET-MAD relaxed them, and then, with every mass set to 25 u, melted the middle of the stack at 5000 K, held it at 3200 K for 4.5 ps, cooled it to 1400 K in 9 ps and then to 100 K, and relaxed it. r²SCAN at 500 eV (PAW, Γ point, dipole correction) then relaxed it for up to 12 steps, towards 0.12 eV/Å. Atoms tagged 0 stayed where the potentials put them, and those tagged 2 moved as one body. The undoped stacks' and crystalline oxides' values were calculated beforehand in the DFT code, with the same PAW files. A threshold shift is the vacuum step of a blank, which is the same stack with a layer of HfO₂, less this stack's.", "check_against_measurements": "This method missed its check: for six elements, differences between mean shifts were 0.32 V off, where 0.25 was allowed and predicting no change gives 0.44. That supports a large change's direction, and not its size. The other quantities are unchecked. Measured with Al alone, in other stacks: +40 mV for each 10¹⁴/cm² (Suarez-Segovia et al., IEEE Electron Device Letters), and +0.12 V for 0.56 nm of its oxide (Zheng et al., IEEE Transactions on Electron Devices, 2022). No measured shift was compared for B.", "limits": "There is no silicon channel, gate metal or fixed charge, and the layer was put at the interface by hand. The potentials have no explicit long-range electrostatics. PET-MAD's energies favour large dipoles more than r²SCAN's do, so it probably exaggerates differences between layers. The slab's free faces can set its gap. The melt's height is fixed by an assumed volume for each oxide, which the added thickness mostly repeats.", "note": "This is one small glass. Its step scatters from glass to glass by 0.6 to 1.2 V, depending on the layer, so only the mean of many is a prediction. A state's shares are as the DFT code divides it among the atoms, and another division would give other shares.", "zero_of_the_shifts": "The blank only adds HfO₂ to HfO₂, which should shift nothing, yet its vacuum step lies 0.26 ± 0.05 V from that of the stack with no layer, for an unknown cause. So the zero of these shifts is unsure by about that much, and those from the blank were mostly more negative than the measured ones.", "threshold_shift_of_all_cells_V": {"mean": 0.13, "standard_error": 0.077, "cells": 128, "mean_from_the_stack_with_no_layer": 0.394}, "r2SCAN": {"vacuum_step_hafnia_less_silica_eV": -1.323, "slab_gap_eV": 4.32, "highest_filled_state_shares": {"O": 0.95, "Si": 0.0, "Hf": 0.02, "Al": 0.02, "B": 0.01}, "lowest_empty_state_shares": {"O": 0.41, "Si": 0.0, "Hf": 0.59, "Al": 0.0, "B": 0.0}, "threshold_shift_V": -0.337, "largest_force_left_eV_per_angstrom": 0.094, "dopants": {"Al": {"effective_coordination_number": 4.27, "oxygen_bond_angstrom": 1.813, "share_of_its_oxygens_on_Si": 0.1, "share_of_its_oxygens_on_Hf": 0.75}, "B": {"effective_coordination_number": 2.83, "oxygen_bond_angstrom": 1.364, "share_of_its_oxygens_on_Si": 0.0, "share_of_its_oxygens_on_Hf": 0.67}}, "Si_O_Si_bridges": 44, "oxygens_on_one_Si": 8, "O_O_bonds": 0}, "structure_from_the_learned_potentials": {"cell_angstrom": [10.5, 10.5, 28.0], "elements": "O O O O O O Si O O O O Si O Si O O O O O O Si Si O O O Si O O Si Si O O Si O O O Si Si O O O Si O Si O Si O O O O O Si Si Si O O Si Si O Si O Si O Si O O O Si O O O Si O Hf Hf O O Hf O Hf Hf O O Hf O O Hf O O O O O Hf Hf Hf O O O O O O Hf O Hf O O O Hf O Hf O Hf Hf Hf O O Hf O O O O O O Hf O O O O O O O O Hf O O O Hf Hf O O Hf Hf O O O O O O O O O O Al Al B Al O Al O Al B O Al O", "tags": "01110010100100101010101110010100001011001011010001100111001001001101110112221122112222222111111122212222122211122111112121111222112112212122211111111111111111111111", "positions_angstrom": [[5.513, 0.102, 5.335], [9.476, 0.734, 9.584], [0.533, 6.362, 12.403], [6.529, 7.079, 10.043], [1.048, 9.253, 6.098], [4.401, 6.578, 8.223], [4.309, 3.238, 9.455], [0.268, 1.223, 5.294], [8.015, 9.786, 14.315], [9.171, 1.807, 7.28], [7.974, 6.078, 5.166], [7.989, 9.748, 15.974], [6.774, 4.021, 6.144], [9.333, 6.546, 7.907], [8.432, 0.246, 11.922], [2.059, 8.61, 8.412], [8.474, 8.886, 10.097], [5.366, 3.629, 8.226], [9.166, 6.513, 9.518], [2.837, 3.448, 8.785], [5.248, 7.617, 9.165], [8.251, 4.642, 5.944], [4.433, 4.279, 10.676], [8.488, 7.084, 12.009], [5.479, 4.861, 12.877], [6.03, 10.327, 8.349], [4.247, 4.987, 6.181], [6.733, 0.263, 9.771], [10.263, 1.562, 8.432], [2.618, 8.821, 9.879], [8.074, 7.434, 7.353], [4.642, 2.486, 5.927], [9.298, 1.867, 5.66], [9.106, 3.44, 5.222], [9.354, 2.94, 15.803], [2.879, 0.58, 5.834], [9.175, 10.226, 13.269], [1.724, 6.32, 11.321], [4.71, 0.629, 7.808], [7.489, 8.835, 5.239], [2.822, 0.54, 12.529], [4.408, 0.924, 6.218], [3.018, 3.951, 13.153], [2.876, 1.173, 11.037], [7.22, 0.104, 7.295], [4.035, 4.763, 12.18], [5.75, 8.758, 8.112], [9.016, 5.047, 7.333], [2.831, 7.26, 6.278], [1.8, 2.409, 10.953], [2.404, 10.379, 10.163], [1.318, 0.357, 6.214], [1.547, 7.996, 7.005], [1.543, 3.523, 9.782], [5.17, 3.401, 15.581], [1.402, 5.058, 10.326], [7.268, 7.373, 5.919], [4.265, 6.544, 6.601], [10.223, 8.91, 12.899], [5.257, 3.793, 6.613], [1.049, 0.831, 7.751], [9.808, 7.242, 12.977], [5.643, 7.14, 5.959], [7.098, 10.354, 5.683], [4.227, 1.787, 10.286], [4.165, 8.369, 10.114], [0.276, 7.023, 7.287], [8.261, 10.462, 10.325], [3.215, 6.156, 11.922], [0.221, 3.014, 9.013], [8.124, 0.929, 5.022], [8.108, 7.358, 10.437], [0.573, 2.956, 17.673], [0.374, 1.924, 22.548], [0.375, 7.179, 22.546], [5.627, 3.077, 22.969], [2.463, 9.886, 19.311], [3.649, 6.301, 18.829], [9.128, 8.329, 22.97], [9.126, 9.764, 21.442], [0.323, 1.296, 15.856], [1.965, 7.401, 19.027], [2.12, 8.327, 22.972], [7.374, 7.18, 22.551], [7.374, 0.675, 20.961], [3.874, 0.675, 20.959], [2.125, 4.513, 21.449], [5.625, 8.328, 22.978], [9.125, 5.886, 22.919], [5.657, 9.925, 19.189], [9.356, 0.006, 16.309], [2.195, 2.088, 19.407], [6.181, 4.876, 14.667], [5.429, 3.661, 17.71], [5.644, 8.755, 17.328], [3.579, 2.357, 17.367], [7.378, 3.401, 21.154], [3.875, 5.926, 20.964], [0.378, 5.918, 20.966], [5.022, 6.314, 15.241], [0.376, 3.392, 21.157], [3.874, 7.177, 22.55], [5.622, 0.637, 22.916], [2.124, 9.762, 21.441], [0.58, 7.679, 16.97], [0.375, 8.642, 21.148], [2.128, 5.884, 22.92], [5.626, 4.517, 21.445], [2.697, 8.14, 14.116], [3.817, 0.897, 18.886], [8.783, 2.225, 18.434], [5.624, 9.765, 21.446], [9.128, 4.515, 21.448], [7.42, 6.005, 18.861], [3.662, 4.743, 17.588], [9.165, 4.715, 19.251], [0.149, 1.395, 19.059], [5.713, 2.015, 18.8], [2.123, 3.074, 22.977], [7.262, 4.573, 17.315], [3.875, 3.4, 21.16], [8.114, 4.451, 14.444], [1.96, 4.851, 19.307], [1.975, 9.012, 17.526], [7.478, 8.305, 16.548], [9.124, 0.634, 22.914], [3.876, 8.648, 21.161], [0.374, 0.668, 20.963], [8.92, 7.279, 18.954], [9.148, 10.338, 19.354], [7.374, 5.927, 20.966], [10.161, 5.331, 17.02], [1.752, 9.732, 13.61], [9.125, 3.076, 22.974], [5.623, 5.886, 22.919], [6.885, 0.119, 16.914], [7.375, 1.931, 22.544], [0.149, 6.366, 18.785], [7.374, 8.649, 21.16], [2.123, 0.632, 22.913], [3.874, 1.927, 22.545], [7.422, 0.756, 18.815], [3.516, 7.638, 17.025], [4.209, 0.841, 14.968], [9.699, 6.971, 14.532], [1.958, 5.777, 15.22], [0.924, 0.371, 17.614], [1.681, 7.857, 10.783], [3.913, 10.214, 17.127], [10.364, 0.687, 13.838], [1.669, 10.19, 15.482], [1.979, 2.691, 15.248], [9.32, 3.766, 17.532], [3.686, 2.358, 15.562], [9.306, 3.873, 14.741], [3.409, 6.995, 15.278], [5.052, 9.153, 15.415], [1.71, 4.199, 14.319], [5.62, 4.772, 19.378], [2.256, 3.457, 18.198], [4.377, 10.269, 15.721], [5.656, 7.116, 18.524], [0.305, 6.402, 15.755], [10.472, 4.217, 14.128]]}, "structure_after_r2SCAN": {"cell_angstrom": [10.5, 10.5, 28.0], "elements": "O O O O O O Si O O O O Si O Si O O O O O O Si Si O O O Si O O Si Si O O Si O O O Si Si O O O Si O Si O Si O O O O O Si Si Si O O Si Si O Si O Si O Si O O O Si O O O Si O Hf Hf O O Hf O Hf Hf O O Hf O O Hf O O O O O Hf Hf Hf O O O O O O Hf O Hf O O O Hf O Hf O Hf Hf Hf O O Hf O O O O O O Hf O O O O O O O O Hf O O O Hf Hf O O Hf Hf O O O O O O O O O O Al Al B Al O Al O Al B O Al O", "tags": "01110010100100101010101110010100001011001011010001100111001001001101110112221122112222222111111122212222122211122111112121111222112112212122211111111111111111111111", "positions_angstrom": [[5.513, 0.102, 5.335], [9.481, 0.718, 9.566], [0.494, 6.416, 12.329], [6.512, 7.071, 10.029], [1.048, 9.253, 6.098], [4.401, 6.578, 8.223], [4.312, 3.274, 9.455], [0.268, 1.223, 5.294], [8.025, 9.849, 14.251], [9.171, 1.807, 7.28], [7.974, 6.078, 5.166], [8.002, 9.87, 15.905], [6.774, 4.021, 6.144], [9.333, 6.546, 7.907], [8.402, 0.294, 11.872], [2.059, 8.61, 8.412], [8.441, 8.898, 10.062], [5.366, 3.629, 8.226], [9.158, 6.524, 9.516], [2.837, 3.448, 8.785], [5.236, 7.625, 9.162], [8.251, 4.642, 5.944], [4.448, 4.335, 10.657], [8.443, 7.125, 11.986], [5.511, 5.042, 12.835], [6.03, 10.327, 8.349], [4.247, 4.987, 6.181], [6.718, 0.287, 9.76], [10.263, 1.562, 8.432], [2.623, 8.864, 9.868], [8.074, 7.434, 7.353], [4.642, 2.486, 5.927], [9.298, 1.867, 5.66], [9.106, 3.44, 5.222], [9.37, 3.097, 15.682], [2.879, 0.58, 5.834], [9.168, 10.29, 13.198], [1.706, 6.369, 11.275], [4.71, 0.629, 7.808], [7.489, 8.835, 5.239], [2.846, 0.588, 12.505], [4.408, 0.924, 6.218], [3.097, 4.013, 13.151], [2.897, 1.222, 11.022], [7.22, 0.104, 7.295], [4.073, 4.85, 12.154], [5.75, 8.758, 8.112], [9.016, 5.047, 7.333], [2.831, 7.26, 6.278], [1.814, 2.451, 10.955], [2.427, 10.427, 10.141], [1.318, 0.357, 6.214], [1.547, 7.996, 7.005], [1.54, 3.547, 9.772], [5.194, 3.606, 15.462], [1.4, 5.096, 10.284], [7.268, 7.373, 5.919], [4.265, 6.544, 6.601], [10.196, 8.971, 12.811], [5.257, 3.793, 6.613], [1.049, 0.831, 7.751], [9.783, 7.306, 12.908], [5.643, 7.14, 5.959], [7.098, 10.354, 5.683], [4.248, 1.835, 10.292], [4.162, 8.394, 10.106], [0.276, 7.023, 7.287], [8.244, 10.475, 10.29], [3.189, 6.201, 11.888], [0.221, 3.013, 9.014], [8.124, 0.929, 5.022], [8.083, 7.37, 10.41], [0.571, 3.174, 17.571], [0.374, 2.148, 22.406], [0.375, 7.403, 22.404], [5.628, 3.301, 22.827], [2.472, 10.1, 19.169], [3.642, 6.51, 18.708], [9.129, 8.552, 22.828], [9.126, 9.988, 21.3], [0.321, 1.445, 15.719], [1.971, 7.615, 18.918], [2.12, 8.55, 22.83], [7.374, 7.404, 22.409], [7.374, 0.899, 20.819], [3.874, 0.898, 20.817], [2.125, 4.737, 21.307], [5.625, 8.552, 22.836], [9.125, 6.11, 22.777], [5.642, 10.138, 19.058], [9.355, 0.159, 16.216], [2.211, 2.302, 19.275], [6.25, 5.077, 14.617], [5.437, 3.872, 17.58], [5.609, 8.936, 17.206], [3.597, 2.56, 17.233], [7.378, 3.625, 21.012], [3.875, 6.15, 20.822], [0.378, 6.141, 20.824], [5.044, 6.487, 15.189], [0.376, 3.616, 21.015], [3.874, 7.401, 22.408], [5.622, 0.861, 22.774], [2.124, 9.986, 21.299], [0.622, 7.851, 16.838], [0.375, 8.865, 21.006], [2.128, 6.108, 22.778], [5.626, 4.741, 21.303], [2.668, 8.222, 14.025], [3.833, 1.105, 18.744], [8.769, 2.43, 18.289], [5.624, 9.989, 21.304], [9.129, 4.739, 21.306], [7.428, 6.243, 18.704], [3.664, 4.942, 17.475], [9.138, 4.918, 19.106], [0.157, 1.615, 18.925], [5.733, 2.22, 18.647], [2.123, 3.298, 22.835], [7.235, 4.828, 17.112], [3.875, 3.624, 21.018], [8.157, 4.59, 14.281], [1.951, 5.059, 19.168], [1.982, 9.227, 17.393], [7.471, 8.44, 16.497], [9.124, 0.858, 22.772], [3.876, 8.872, 21.019], [0.374, 0.891, 20.82], [8.949, 7.483, 18.853], [9.154, 10.556, 19.218], [7.374, 6.151, 20.824], [10.161, 5.515, 16.904], [1.724, 9.795, 13.515], [9.125, 3.3, 22.832], [5.623, 6.11, 22.777], [6.888, 0.27, 16.787], [7.375, 2.155, 22.402], [0.168, 6.565, 18.665], [7.374, 8.872, 21.018], [2.124, 0.856, 22.771], [3.874, 2.151, 22.403], [7.43, 0.954, 18.676], [3.522, 7.819, 16.907], [4.269, 1.058, 14.852], [9.69, 7.069, 14.466], [1.966, 5.888, 15.13], [0.936, 0.585, 17.482], [1.675, 7.921, 10.778], [3.918, 10.405, 16.986], [10.356, 0.765, 13.731], [1.68, 10.311, 15.368], [1.977, 2.814, 15.175], [9.329, 3.96, 17.405], [3.715, 2.565, 15.419], [9.336, 4.001, 14.593], [3.417, 7.117, 15.192], [5.049, 9.333, 15.275], [1.722, 4.309, 14.235], [5.65, 4.973, 19.238], [2.267, 3.659, 18.065], [4.399, 10.463, 15.574], [5.636, 7.335, 18.441], [0.336, 6.56, 15.662], [10.508, 4.279, 13.959]]}, "run_times": ["melt and quench of 2 cells with the learned potential PET-MAD, 64 runs (164 atoms): 2,180 to 7,327 s each on 4 vCPUs (AMD EPYC, Intel Xeon).", "r²SCAN relaxation, 128 runs (164 atoms): 112 to 1,046 s each on 16 vCPUs (AMD EPYC, Intel Xeon).", "HSE06 single point, 4 runs (164 atoms): 366 to 703 s each on 16 vCPUs (AMD EPYC)."]}